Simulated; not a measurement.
{"formula": "AgCd2InSe4", "space_group": "I-42m", "property": "electric field gradients and quadrupole couplings", "method": {"name": "r²SCAN+rVV10", "program": "dft", "known_error": "In our tests on 74 crystals, 83 quadrupole couplings of various elements lay typically 10% from the measured ones, and within 25% four times in five, though small ones can be far off."}, "notes": ["The gradients are for atoms at rest. Vzz is the tensor's principal value of largest size. A coupling is the size of eQVzz/h, for the isotope's tabulated quadrupole moment Q (Stone, IAEA, INDC(NDS)-0833, 2021).", "Spin–orbit coupling is left out, which can move the gradients at and beside In. In our tests it moved some heavy elements' by next to nothing, and Bi's in Bi₂Se₃ by over half.", "The remaining notes are on the crystal's structure and ground state.", "r²SCAN+rVV10 puts Cu's and Ag's filled d levels too high, so such a compound's gap is typically 0.6 to 1.1 eV too narrow, and can close."], "structure": {"cell": {"a": 6.115, "c": 11.983}, "sites": [["Ag", "2a", 0, 0, 0], ["Cd", "4d", 0, 0.5, 0.25], ["In", "2b", 0, 0, 0.5], ["Se", "8i", 0.2468, 0.2468, 0.3769]], "relaxed_in": "r²SCAN+rVV10", "starting_structure": "a calculated one from the Alexandria database"}, "values": {"sites": {"Ag": {"Vzz_1e21_V_per_m2": 2.24, "asymmetry": 0.0}, "Cd": {"Vzz_1e21_V_per_m2": 0.28, "asymmetry": 0.0}, "In": {"Vzz_1e21_V_per_m2": -0.57, "asymmetry": 0.0, "Vzz_axis": "along c", "isotope": "115In", "quadrupole_coupling_size_MHz": 10.7, "highest_NQR_line_MHz": 1.79}, "Se": {"Vzz_1e21_V_per_m2": 11.6, "asymmetry": 0.68}}}, "ground_state": {"method": "r²SCAN+rVV10", "program": "dft", "energy_above_hull_meV_per_atom": 1, "magnetic_order": "none"}, "notes_on_the_results": {"notes": ["By Löwdin's projections, In's p orbital along the axis of Vzz holds 0.55 electrons, and the two across it 0.52 each on average. These counts move charge from anions to cations, so they compare only between sites with like neighbours, and to about 0.03 electron. So small an imbalance says little about the gradient."]}, "run_times": {"this_property": ["r²SCAN+rVV10 single point with electric field gradients (8 atoms, 200 k-points): 34 s on 4 vCPUs (Intel Xeon).", "r²SCAN+rVV10 single point (8 atoms, 200 k-points): 47 s on 4 vCPUs (Intel Xeon).", "Together these used 5.4 vCPU-minutes."]}}